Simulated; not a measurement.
{"material": "CuTe on SiGe(001)", "family": "metallic compounds on silicon and germanium", "design": {"semiconductor": "SiGe", "face": "(001)", "contact": "CuTe"}, "name": "CuTe on SiGe(001)", "semiconductor": "SiGe", "semiconductor_face": "(001)", "contact": "CuTe", "contact_structure": "relaxed from COD 1526237", "contact_space_group": "Pmmn", "spin": "none, so any magnetic order is left out", "terminating_element": null, "segregated_element": null, "method": "Periodic cells of alternating semiconductor and contact, each with two interfaces and its own orientation of the contact, which takes the strain. The learned potential PET-MAD chose each cell's endings and arrangement. Our DFT code then relaxed all but the semiconductor's middle in r²SCAN (with that build's own PAW datasets, at 480 eV). That build's own runs of the bulk crystals set its energies and levels against tables of the crystals' lattices, energies of formation and HSE06 band edges. Those tables and the comparison with measurements were made beforehand, with older builds of our DFT code. The potential searched the cell twice, on slabs with 6 and with 12 Å of the contact, and the first structure was kept unless the second was over 0.02 J/m² lower by that potential. A barrier joins r²SCAN's Fermi level to the bulk's HSE06 band edges through the electrostatic potential in that middle, with spin–orbit coupling in the valence edge. It and the interface energy are means of the cell's two interfaces. The interface energy is against the bulk semiconductor and the strained contact, whose strain energy is the learned potential's, at the chemical potentials given, which are in the middle of any range that is left free, and against the pure element for any added atoms. That with no reservoir has each cell at the potentials that favour it least, of those that the two crystals allow. A relaxation has settled once its forces are under 0.12 eV/Å and the next step promises under 0.03 eV, or once they are under 0.35 eV/Å and two steps have gained under 0.03 eV.", "check_against_measurements": {"summary": "This method failed its comparison with measurements on such contacts. Against published barriers of 12 compound contacts on Si and Ge, half of them sputtered nitrides and most with one reading, it was 0.30 eV off (root mean square). The difference between two contacts was 0.36 eV off, which is worse than the 0.26 eV of predicting none, and had the right sign in only 7 of 18 pairs that differ by 0.2 eV or more. Three of the nitrides, including the worst miss, had an amorphous layer at the interface, which the calculation lacks, but it fails without them too. SiGe and interface energies are unchecked. So these values are this method's, and aren't known to be a real contact's.", "properties": {}}, "notes": ["with one cell, the barrier is that of the arrangement found, and another search could give a different one", "every interface is clean and at 0 K; the search lets the outer 3 to 4 Å of each crystal mix, which for a reactive metal can take up most or all of the contact, as that may be only 11 Å thick", "the search is short and can miss the lowest arrangement, and the barriers have no image lowering or band bending", "the k-mesh is shifted to leave out the zone's centre, so states at a band's very edge aren't sampled; a negative barrier means that the Fermi level lies in the band, and its size is rough", "VASP supplied the band edges' small steps from the k-mesh to the true extrema, and the spin–orbit shift", "SiGe is an ordered crystal, which stands for the alloy with equal parts"], "caution": "Some of these results are doubtful; see the notes after them.", "electron_barrier_eV": 0.3, "hole_barrier_eV": 0.74, "hse06_band_gap_eV": 1.03, "interface_energy_J_per_m2": 0.15, "interface_energy_with_no_reservoir_J_per_m2": 0.19, "values_are": "means over the cells", "cells_without_a_result": 0, "barrier_standard_error_eV": 0.14, "barrier_standard_error_is": "from the 0.14 eV by which such a contact's cells usually scatter", "chemical_potentials_against_the_elements_eV": {"Si": 0.01, "Ge": 0.01, "Cu": -0.08, "Te": -0.08}, "cells": [{"contact_face": "(100)", "contact_strains_percent": [6.5, -2.3], "area_angstrom2": 61.5, "formula": "Cu15Ge37Si35Te18", "electron_barrier_eV": 0.3, "hole_barrier_eV": 0.74, "interface_energy_J_per_m2": 0.15, "rough_electron_barriers_at_the_semiconductors_upper_and_lower_faces_from_the_field_in_its_middle_eV": [0.23, 0.37], "k_mesh": [4, 4, 1], "largest_force_eV_per_angstrom": 0.091, "relaxation_settled": true, "thickest_mixed_layer_angstrom": 0.0, "contact_atoms": 33, "contact_atoms_over_3.6_angstrom_from_the_semiconductors": 25, "structure_from_the_learned_potential": {"lattice_angstrom": [[7.841, 0.0, 0.0], [0.0, 7.841, 0.0], [-2.515, 3.921, 40.118]], "species": ["Te", "Te", "Cu", "Cu", "Cu", "Cu", "Te", "Te", "Te", "Te", "Ge", "Ge", "Ge", "Ge", "Si", "Si", "Si", "Si", "Ge", "Ge", "Ge", "Ge", "Si", "Si", "Si", "Si", "Ge", "Ge", "Ge", "Ge", "Si", "Si", "Si", "Si", "Ge", "Ge", "Ge", "Ge", "Si", "Si", "Si", "Si", "Ge", "Ge", "Ge", "Ge", "Si", "Si", "Si", "Si", "Ge", "Ge", "Ge", "Ge", "Si", "Si", "Si", "Si", "Ge", "Ge", "Ge", "Ge", "Si", "Si", "Si", "Si", "Ge", "Ge", "Ge", "Ge", "Si", "Si", "Si", "Si", "Ge", "Ge", "Ge", "Ge", "Si", "Si", "Si", "Ge", "Te", "Te", "Te", "Te", "Cu", "Cu", "Cu", "Cu", "Cu", "Te", "Te", "Cu", "Cu", "Te", "Te", "Cu", "Cu", "Te", "Te", "Cu", "Cu", "Te", "Te"], "cartesian_positions_angstrom": [[5.228, 1.973, -18.28], [5.197, 5.892, -18.185], [3.48, 7.847, -17.967], [3.479, 3.935, -17.967], [3.478, 1.973, -16.298], [3.554, 5.895, -16.078], [1.884, 7.85, -15.722], [1.888, 3.938, -15.719], [5.84, 1.966, -14.853], [5.898, 5.887, -14.782], [1.994, 0.692, -13.187], [1.994, 3.247, -13.187], [5.86, 3.893, -13.081], [5.863, 0.039, -13.082], [0.074, 3.864, -11.845], [0.076, 0.07, -11.844], [3.856, 0.068, -11.798], [3.855, 3.87, -11.797], [0.05, 5.887, -10.503], [3.871, 5.888, -10.469], [7.825, 1.967, -10.368], [3.947, 1.968, -10.336], [5.89, 5.886, -9.107], [1.951, 5.886, -9.03], [1.956, 1.964, -8.997], [5.893, 1.965, -8.966], [5.885, 7.814, -7.639], [5.886, 3.955, -7.641], [1.958, 7.838, -7.624], [1.958, 3.93, -7.626], [3.924, 3.931, -6.245], [3.924, -0.008, -6.245], [-0.002, 3.93, -6.241], [-0.003, -0.008, -6.24], [3.921, 5.881, -4.852], [3.921, 1.96, -4.852], [0.0, 5.881, -4.852], [0.0, 1.96, -4.852], [5.881, 1.96, -3.465], [5.881, 5.881, -3.465], [1.96, 1.96, -3.465], [1.96, 5.881, -3.465], [5.881, 3.921, -2.079], [5.881, 0.0, -2.079], [1.96, 3.921, -2.079], [1.96, 0.0, -2.079], [0.0, 0.0, -0.693], [0.0, 3.921, -0.693], [3.921, 0.0, -0.693], [3.921, 3.921, -0.693], [0.0, 1.96, 0.693], [0.0, 5.881, 0.693], [3.921, 1.96, 0.693], [3.921, 5.881, 0.693], [1.96, 5.881, 2.079], [1.96, 1.96, 2.079], [5.881, 5.881, 2.079], [5.881, 1.96, 2.079], [1.96, 0.0, 3.465], [1.96, 3.921, 3.465], [5.881, 0.0, 3.465], [5.881, 3.921, 3.465], [3.921, 3.921, 4.852], [3.921, 0.0, 4.852], [7.841, 3.921, 4.852], [7.841, 0.0, 4.852], [3.927, 5.882, 6.302], [3.927, 1.957, 6.191], [7.838, 5.881, 6.251], [7.832, 1.959, 6.226], [1.986, 1.959, 7.567], [5.851, 1.955, 7.597], [1.922, 5.883, 7.692], [5.924, 5.882, 7.711], [1.937, 3.867, 9.006], [1.916, 0.053, 9.022], [5.918, 3.868, 9.039], [5.944, 0.046, 9.058], [3.907, 3.902, 10.327], [3.909, 7.852, 10.329], [0.031, 0.7, 10.381], [0.029, 3.163, 10.394], [3.886, 5.874, 11.959], [3.969, 1.956, 11.999], [7.765, 7.801, 12.813], [7.719, 3.93, 12.909], [1.735, 1.949, 13.342], [1.591, 5.857, 13.419], [7.582, 1.946, 14.725], [1.459, 3.874, 15.202], [1.454, 7.88, 15.206], [3.084, 5.883, 15.55], [3.149, 1.955, 15.61], [0.74, 5.88, 16.668], [0.834, 1.967, 16.957], [6.943, 7.877, 16.543], [6.942, 3.893, 16.564], [0.682, 7.848, 18.695], [0.688, 3.922, 18.702], [2.472, 5.884, 18.771], [2.566, 1.959, 18.87], [0.458, 5.891, 20.497], [0.476, 1.969, 20.501], [6.658, 7.858, 20.598], [6.659, 3.924, 20.598]]}, "structure_relaxed_in_r2scan": {"lattice_angstrom": [[7.841, 0.0, 0.0], [0.0, 7.841, 0.0], [-2.46, 3.916, 40.206]], "species": ["Te", "Te", "Cu", "Cu", "Cu", "Cu", "Te", "Te", "Te", "Te", "Ge", "Ge", "Ge", "Ge", "Si", "Si", "Si", "Si", "Ge", "Ge", "Ge", "Ge", "Si", "Si", "Si", "Si", "Ge", "Ge", "Ge", "Ge", "Si", "Si", "Si", "Si", "Ge", "Ge", "Ge", "Ge", "Si", "Si", "Si", "Si", "Ge", "Ge", "Ge", "Ge", "Si", "Si", "Si", "Si", "Ge", "Ge", "Ge", "Ge", "Si", "Si", "Si", "Si", "Ge", "Ge", "Ge", "Ge", "Si", "Si", "Si", "Si", "Ge", "Ge", "Ge", "Ge", "Si", "Si", "Si", "Si", "Ge", "Ge", "Ge", "Ge", "Si", "Si", "Si", "Ge", "Te", "Te", "Te", "Te", "Cu", "Cu", "Cu", "Cu", "Cu", "Te", "Te", "Cu", "Cu", "Te", "Te", "Cu", "Cu", "Te", "Te", "Cu", "Cu", "Te", "Te"], "cartesian_positions_angstrom": [[5.169, 1.973, -18.322], [5.139, 5.891, -18.224], [3.476, 7.864, -17.942], [3.473, 3.919, -17.942], [3.514, 1.971, -16.24], [3.559, 5.889, -16.029], [1.886, 7.847, -15.753], [1.884, 3.934, -15.75], [5.839, 1.967, -14.84], [5.875, 5.887, -14.77], [2.006, 0.684, -13.217], [2.006, 3.249, -13.216], [5.873, 3.891, -13.068], [5.873, 0.042, -13.068], [0.092, 3.871, -11.85], [0.093, 0.061, -11.851], [3.856, 0.058, -11.803], [3.856, 3.874, -11.802], [0.052, 5.886, -10.504], [3.873, 5.886, -10.47], [7.828, 1.965, -10.382], [3.946, 1.965, -10.35], [5.89, 5.884, -9.111], [1.954, 5.884, -9.03], [1.957, 1.963, -9.006], [5.894, 1.964, -8.976], [5.888, 7.814, -7.647], [5.888, 3.954, -7.647], [1.958, 7.839, -7.631], [1.959, 3.928, -7.631], [3.925, 3.93, -6.248], [3.925, -0.008, -6.248], [-0.001, 3.93, -6.243], [-0.001, -0.008, -6.243], [3.921, 5.881, -4.852], [3.921, 1.96, -4.852], [0.0, 5.881, -4.852], [0.0, 1.96, -4.852], [5.881, 1.96, -3.465], [5.881, 5.881, -3.465], [1.96, 1.96, -3.465], [1.96, 5.881, -3.465], [5.881, 3.921, -2.079], [5.881, 0.0, -2.079], [1.96, 3.921, -2.079], [1.96, 0.0, -2.079], [0.0, 0.0, -0.693], [0.0, 3.921, -0.693], [3.921, 0.0, -0.693], [3.921, 3.921, -0.693], [0.0, 1.96, 0.693], [0.0, 5.881, 0.693], [3.921, 1.96, 0.693], [3.921, 5.881, 0.693], [1.96, 5.881, 2.079], [1.96, 1.96, 2.079], [5.881, 5.881, 2.079], [5.881, 1.96, 2.079], [1.96, 0.0, 3.465], [1.96, 3.921, 3.465], [5.881, 0.0, 3.465], [5.881, 3.921, 3.465], [3.921, 3.921, 4.852], [3.921, 0.0, 4.852], [7.841, 3.921, 4.852], [7.841, 0.0, 4.852], [3.924, 5.883, 6.298], [3.927, 1.957, 6.196], [7.837, 5.881, 6.246], [7.835, 1.96, 6.236], [1.99, 1.959, 7.574], [5.85, 1.957, 7.6], [1.921, 5.885, 7.679], [5.92, 5.885, 7.696], [1.928, 3.876, 9.008], [1.911, 0.048, 9.021], [5.917, 3.878, 9.04], [5.94, 0.043, 9.058], [3.904, 3.903, 10.324], [3.905, 7.859, 10.327], [0.028, 0.692, 10.384], [0.023, 3.173, 10.399], [3.887, 5.878, 11.978], [3.941, 1.962, 12.014], [7.775, 7.805, 12.813], [7.737, 3.936, 12.903], [1.725, 1.95, 13.354], [1.609, 5.862, 13.363], [7.547, 1.949, 14.728], [1.449, 3.868, 15.195], [1.447, 7.888, 15.202], [3.039, 5.881, 15.573], [3.122, 1.956, 15.647], [0.699, 5.881, 16.659], [0.824, 1.964, 16.937], [6.941, 7.875, 16.56], [6.942, 3.892, 16.583], [0.667, 7.86, 18.705], [0.674, 3.912, 18.712], [2.428, 5.889, 18.713], [2.512, 1.965, 18.895], [0.491, 5.889, 20.527], [0.492, 1.966, 20.582], [6.719, 7.855, 20.662], [6.722, 3.921, 20.666]]}}], "notes_on_the_results": {"notes": ["the learned potential has this contact's own cell up to 4% from r²SCAN's, so its choice of cells, and the strain energy that the interface energy rests on, are less sure"]}, "run_times": ["structure search with the learned potential PET-MAD, 3 runs (102 to 167 atoms): 651 to 799 s each on 16 vCPUs (AMD EPYC).", "structure search with the learned potential PET-MAD (105 atoms): 629 s on 16 vCPUs (AMD EPYC).", "r²SCAN relaxation of a contact's cell in our DFT code (105 atoms): 94 s on 16 vCPUs (Intel Xeon).", "r²SCAN single point of a contact's cell in our DFT code (105 atoms): 247 s on 16 vCPUs (Intel Xeon).", "r²SCAN single point of the bulk semiconductor in our DFT code (2 atoms): 9 s on 16 vCPUs (Intel Xeon).", "r²SCAN single points of the bulk references in our DFT code, 3 runs (1 to 4 atoms): 4 to 28 s each on 8 vCPUs (Intel Xeon).", "r²SCAN single points of the bulk references in our DFT code, 3 runs (2 to 3 atoms): 3 to 6 s each on 16 vCPUs (AMD EPYC)."]}